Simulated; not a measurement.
{"formula": "Ba3Zr2O7", "space_group": "I4/mmm", "property": "surface energy and band edges", "of": {"face": "(1 0 0)", "termination": "Ba3Zr2O7, with Ba3Zr2O7 at 2.10 Å beneath it as cut"}, "method": {"name": "r²SCAN on a slab, with HSE06 for the band edges that are marked so", "program": "dft", "known_error": "In our tests on ten faces, ionisation energies were on average 0.4 eV off in HSE06 and 0.8 in r²SCAN, and up to 1.1 and 1.7 too low (MgO), and seven faces' affinities 0.3 and 0.4 eV off on average, and up to 0.9 and 1.2; the surface energy is untested."}, "notes": ["The band edges are the crystal's own, and leave out the face's states in the gap.", "The cut breaks 21.8 Ba–O (2.88 to 2.98 Å) and 4.4 Zr–O (2.10 Å) bonds per nm², for the two new faces together.", "The slab is bare and stoichiometric. A learned potential (PET-OMat) chose its cut and starting positions, from which r²SCAN relaxed it, with its middle held. A reconstruction may have been missed.", "The remaining notes are on the crystal's structure and ground state.", "The gap in r²SCAN is typically 20 to 30% too narrow, by our tests."], "structure": {"cell": {"a": 4.204, "c": 21.853}, "sites": [["Ba", "2a", 0, 0, 0], ["Ba", "4e", 0, 0, 0.186], ["Zr", "4e", 0, 0, 0.4027], ["O", "2b", 0, 0, 0.5], ["O", "4e", 0, 0, 0.307], ["O", "8g", 0, 0.5, 0.0962]], "relaxed_in": "r²SCAN", "starting_structure": "a calculated one from the Materials Project", "slab": {"atoms": 96, "thickness_A": 16.8, "surface_cell": {"a": 4.2, "b": 21.85, "gamma": 90.0}}}, "values": {"surface_energy_J_per_m2": 1.05, "ionisation_energy_eV": 4.54, "electron_affinity_eV": 0.82, "ionisation_energy_hse06_eV": 5.17, "electron_affinity_hse06_eV": 0.49, "gap_at_face_eV": 3.11, "filled_surface_states_above_valence_top_eV": 0.62, "tensile_surface_stress_averaged_over_directions_N_per_m": 1.5, "outer_atoms_move_out_from_slab_middle_A": {"Ba": -0.15, "Zr": -0.13, "O": {"least": -0.31, "greatest": 0.01}}}, "ground_state": {"method": "r²SCAN", "program": "dft", "energy_above_hull_meV_per_atom": 0, "magnetic_order": "none"}, "run_times": {"this_property": ["The learned potential PET-OMat, first guess at the structure, which DFT may not use (12 atoms): 9 s on 4 vCPUs (AMD EPYC).", "The learned potential PET-OMat, screening and relaxations of candidate slabs, 3 runs (at most 128 atoms): from 72 s (1 face) to 5.2 min (14 faces) on 16 vCPUs (AMD EPYC), summing to 8.2 min.", "r²SCAN relaxation in a fixed cell, 2 runs (16 k-points, cell with vacuum): 8 s (12 atoms, 4 steps) and 13 s (24 atoms, 3 steps) on 4 vCPUs (AMD EPYC).", "r²SCAN relaxation in a fixed cell, 4 runs (cell with vacuum): from 20 s (48 atoms, 6 k-points, 7 steps) to 56 s (96 atoms, 4 k-points, 10 steps) on 16 vCPUs (AMD EPYC), summing to 2.6 min.", "r²SCAN single point, 7 runs: from 6 s (12 atoms, 9 k-points, cell with vacuum) to 31 s (60 atoms, 3 k-points, cell with vacuum) on 4 vCPUs (AMD EPYC), summing to 85 s.", "r²SCAN single point, 5 runs (cell with vacuum): from 13 s (48 atoms, 6 k-points) to 44 s (72 atoms, 8 k-points) on 16 vCPUs (AMD EPYC), summing to 2.0 min.", "r²SCAN single point with band energies, 3 runs (cell with vacuum): from 11 s (24 atoms, 25 k-points, bands at 23 k-points) to 77 s (72 atoms, 8 k-points, bands at 18 k-points) on 16 vCPUs (AMD EPYC), summing to 2.6 min.", "r²SCAN single point with band energies, 2 runs (12 atoms, bands at 1 k-point): 5 s (25 k-points) and 5 s (49 k-points) on 4 vCPUs (AMD EPYC).", "HSE06 single point with band energies (12 atoms, 25 k-points, bands at 5 k-points): 13 s on 16 vCPUs (AMD EPYC).", "HSE06 single point, 3 runs (cell with vacuum): from 19 s (12 atoms, 9 k-points) to 27 min (48 atoms, 6 k-points) on 16 vCPUs (AMD EPYC), summing to 38 min.", "Together these used 14 vCPU-hours.", "These runs were for 3 cuts of its faces together."]}}